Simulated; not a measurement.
{"formula": "CuC3N3H4Br", "space_group": "P-1", "property": "Bader charges", "method": {"name": "r²SCAN+rVV10, with Bader's analysis of the density", "program": "our DFT code", "known_error": "In our tests on over 100 crystals, our DFT code's and VASP's mean charges of an element differed by 0.01 e in the median, and by about 0.3 e at most, in perchlorates, where our DFT code's match a calculation with all the electrons."}, "notes": ["Sites are numbered by element in the order of the structure's list, and are given only where an element's atoms differ by 0.05 e or more.", "A Bader charge is not an oxidation state: in a salt it's usually smaller, and in an alloy it also counts how the atoms share the space.", "Our own script averages the atoms' charges, and gives any maximum of the density on a bond between two like atoms of a non-metal or metalloid to those atoms.", "The remaining notes are on the crystal's structure and ground state.", "r²SCAN binds monovalent Cu in halides too weakly against divalent Cu and the metal, by 0.3 to 0.5 eV for each Cu atom in our tests against measurement. So it makes the real CuCl, CuBr and CuI unstable, and halides with less Cu too stable.", "r²SCAN+rVV10 puts Cu's and Ag's filled d levels too high, so such a compound's gap is typically 0.6 to 1.1 eV too narrow, and can close."], "structure": {"cell": {"a": 6.063, "b": 6.665, "c": 7.411, "alpha": 83.05, "beta": 71.29, "gamma": 86.72}, "sites": [["Cu", "2i", 0.0165, 0.2598, 0.4766], ["C", "2i", 0.2836, 0.8064, 0.7632], ["C", "2i", 0.3447, 0.1275, 0.6948], ["C", "2i", 0.4446, 0.0528, 0.0899], ["N", "2i", 0.1667, 0.8753, 0.6461], ["N", "2i", 0.2047, 0.0816, 0.6033], ["N", "2i", 0.3982, 0.9595, 0.7964], ["H", "2i", 0.291, 0.6523, 0.8252], ["H", "2i", 0.282, 0.9807, 0.1777], ["H", "2i", 0.4135, 0.2749, 0.6895], ["H", "2i", 0.4101, 0.2125, 0.0547], ["Br", "2i", 0.2244, 0.5438, 0.2511]], "relaxed_in": "r²SCAN+rVV10", "starting_structure": "a measured one from the Crystallography Open Database"}, "values": {"mean_charges_e": {"Cu": 0.66, "C": 0.83, "N": -1.0, "H": 0.13, "Br": -0.67}, "charges_of_unlike_sites_e": {"C1": 1.08, "C2": 1.06, "C3": 0.34, "N1": -0.83, "N2": -0.82, "N3": -1.35, "H1": 0.18, "H2": 0.09, "H3": 0.18, "H4": 0.1}, "mean_basin_volumes_Å3": {"Cu": 14.3, "C": 8.4, "N": 11.7, "H": 5.8, "Br": 37.6}}, "ground_state": {"method": "r²SCAN+rVV10", "program": "our DFT code", "energy_above_hull_meV_per_atom": 232, "magnetic_order": "none"}, "notes_on_the_results": {"notes": ["The basins leave out 4% of the cell, where the density is under 0.001 electrons per bohr³."]}, "run_times": {"this_property": ["Our DFT code, r²SCAN+rVV10 single point with Bader charges (24 atoms, 144 k-points): 24 s on 16 vCPUs (AMD EPYC)."]}}